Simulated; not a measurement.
{"formula": "CsLi2TeI", "space_group": "I4mm", "property": "refractive index and optical absorption", "method": {"name": "r²SCAN+rVV10 by independent particles, moved to HSE06's gap, without excitons, local fields, phonons or spin–orbit coupling", "program": "dft", "known_error": "In our tests on 54 crystals with direct gaps over 1.2 eV, it missed the refractive index measured below the gap by 3% on average, while Abbe numbers were about a quarter too high, and absorption near the edge was often only half the measured."}, "notes": ["If p, d or f levels of Te and I form a band edge, spin–orbit coupling mixes them, which can brighten a weak or forbidden transition, though not one that parity forbids, and can shrink the spread between polarisations.", "The onsets share the error of HSE06's gap. In our tests on 150 semiconductors to which it gave 1 to 4 eV, HSE06 missed the measured gap by 0.3 eV on average, and was up to about 1 eV too narrow in ionic ones.", "Coordinates of k are in the reciprocal axes of the conventional cell.", "The remaining notes are on the crystal's structure and ground state.", "The gap in r²SCAN+rVV10 is typically 20 to 30% too narrow, by our tests.", "With spin–orbit coupling a gap in r²SCAN+rVV10 is usually too narrow, so it needn't be nearer the real one than the gap without."], "caution": "Some of these results are doubtful; see the notes after them.", "structure": {"cell": {"a": 4.654, "c": 15.233}, "sites": [["Cs", "2a", 0, 0, 0], ["Li", "4b", 0, 0.5, 0.2295], ["Te", "2a", 0, 0, 0.639], ["I", "2a", 0, 0, 0.3441]], "relaxed_in": "r²SCAN+rVV10", "starting_structure": "a calculated one from the Alexandria database"}, "values": {"refractive_index_at_long_wavelengths": 1.99, "electronic_permittivity": 3.95, "refractive_index_at_589_nm": 2.07, "refractive_index_at_589_nm_by_polarisation": {"across c": 2.06, "along c": 2.07}, "birefringence_at_long_wavelengths": 0.005, "birefringence_at_589_nm": 0.01, "abbe_number": 17, "onset_of_direct_absorption_at_1_per_μm_eV": 3.93, "onset_above_band_gap_eV": 0.3, "onset_of_direct_absorption_at_10_per_μm_eV": 4.56, "direct_absorption_at_589_nm_per_μm": 0, "efficiency_of_an_ideal_solar_cell_0.5_μm_thick_by_direct_absorption_percent": 0.2}, "ground_state": {"method": "r²SCAN+rVV10", "program": "dft", "energy_above_hull_meV_per_atom": 55, "magnetic_order": "none"}, "notes_on_the_results": {"notes": ["Every transition is moved up by 0.44 eV, which makes the least direct gap 3.73 eV, as in HSE06. The band gap in HSE06 is 3.63 eV, and without phonons nothing is absorbed between the two.", "The transition across r²SCAN+rVV10's least direct gap, at the zone-boundary point k = (0, 0, 1), is weak: its Kane energy 2|p|²/m is 0.89 eV, as a mean over polarisations (1.3 across c and 0.00 along c). That is summed over the 2 transitions within about 0.03 eV of the lowest. The first transition at that point whose mean Kane energy is 1 eV or more lies 0.65 eV higher.", "Some polarisation reaches 1 per μm at 3.83 eV, and at 4.03 eV all of them do, a spread of 0.20 eV. By axis, it is first reached at 3.83 eV across c and 4.03 eV along c.", "Up to 11 eV, the mean ε₂, smoothed by 0.1 eV, has peaks of 6.3 at 6.0 eV, 6.8 at 7.0 eV and 4.3 at 8.2 eV.", "Spin–orbit coupling, which is left out, narrows the least direct gap by 0.25 eV, and may move the onsets by as much."]}, "run_times": {"this_property": ["HSE06 single point with band energies (5 atoms, 32 k-points, bands at 2 k-points): 7 s on 16 vCPUs (Intel Xeon).", "r²SCAN+rVV10 single point with independent-particle optics (5 atoms, 100 k-points, 50-point k-mesh for the optics, 54 bands, k·p interpolation between the k-points): 26 s on 4 vCPUs (Intel Xeon).", "r²SCAN+rVV10 single point with independent-particle optics (5 atoms, 100 k-points, 1 k-point for the optics, 13 empty bands): 22 s on 4 vCPUs (Intel Xeon).", "Together these used 5.1 vCPU-minutes."]}}